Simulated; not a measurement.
{"material": "amorphous SiO₂/largely crystalline HfO₂ with an oxide layer of 75% Lu and 25% Ti", "family": "dipole layers between amorphous silica and largely crystalline hafnia", "design": {"dopant": "Lu", "codopant": "Ti", "share": 25}, "added_cations_1e14_per_cm2": {"Lu": 5.44, "Ti": 1.81}, "method": "Learned potentials made this structure. NEP89 quenched the two films, and PET-MAD relaxed them, and then, with every mass set to 25 u, melted the middle of the stack at 5000 K, held it at 3200 K for 4.5 ps, cooled it to 1400 K in 9 ps and then to 100 K, and relaxed it. r²SCAN at 500 eV (PAW, Γ point, dipole correction) then relaxed it for up to 12 steps, towards 0.12 eV/Å. Atoms tagged 0 stayed where the potentials put them, and those tagged 2 moved as one body. The undoped stacks' and crystalline oxides' values were calculated beforehand in the DFT code, with the same PAW files. A threshold shift is the vacuum step of a blank, which is the same stack with a layer of HfO₂, less this stack's.", "check_against_measurements": "This method missed its check: for six elements, differences between mean shifts were 0.32 V off, where 0.25 was allowed and predicting no change gives 0.44. That supports a large change's direction, and not its size. The other quantities are unchecked. No measured shift was compared for Lu. Measured with Ti alone, in other stacks: about +0.25 V for 1 nm of its oxide (Maeng et al., Applied Physics Letters 96, 082905, 2010).", "limits": "There is no silicon channel, gate metal or fixed charge, and the layer was put at the interface by hand. The potentials have no explicit long-range electrostatics. PET-MAD's energies favour large dipoles more than r²SCAN's do, so it probably exaggerates differences between layers. The slab's free faces can set its gap. The melt's height is fixed by an assumed volume for each oxide, which the added thickness mostly repeats.", "note": "This is one small glass. Its step scatters from glass to glass by 0.6 to 1.2 V, depending on the layer, so only the mean of many is a prediction. A state's shares are as the DFT code divides it among the atoms, and another division would give other shares.", "zero_of_the_shifts": "The blank only adds HfO₂ to HfO₂, which should shift nothing, yet its vacuum step lies 0.26 ± 0.05 V from that of the stack with no layer, for an unknown cause. So the zero of these shifts is unsure by about that much, and those from the blank were mostly more negative than the measured ones. This layer's mean shift is negative from the blank and positive from the stack with no layer, so the calculation doesn't show which way it moves a threshold.", "threshold_shift_of_all_cells_V": {"mean": -0.221, "standard_error": 0.071, "cells": 128, "mean_from_the_stack_with_no_layer": 0.044}, "r2SCAN": {"vacuum_step_hafnia_less_silica_eV": -1.375, "slab_gap_eV": 3.663, "highest_filled_state_shares": {"O": 0.93, "Si": 0.0, "Hf": 0.04, "Lu": 0.02, "Ti": 0.0}, "lowest_empty_state_shares": {"O": 0.22, "Si": 0.0, "Hf": 0.05, "Lu": 0.01, "Ti": 0.72}, "threshold_shift_V": -0.218, "largest_force_left_eV_per_angstrom": 0.06, "dopants": {"Lu": {"effective_coordination_number": 5.05, "oxygen_bond_angstrom": 2.175, "share_of_its_oxygens_on_Si": 0.44, "share_of_its_oxygens_on_Hf": 0.52}, "Ti": {"effective_coordination_number": 3.92, "oxygen_bond_angstrom": 1.813, "share_of_its_oxygens_on_Si": 0.25, "share_of_its_oxygens_on_Hf": 0.38}}, "Si_O_Si_bridges": 41, "oxygens_on_one_Si": 14, "O_O_bonds": 0}, "structure_from_the_learned_potentials": {"cell_angstrom": [10.5, 10.5, 29.0], "elements": "O O O Si O O Si O O Si Si Si O O Si Si O Si O Si O Si Si Si O O Si O Si O O O Si Si O O Si O O Si O O Si O O O O O O O O O O Si O Si Si O O Si O O O O O O O O Si O O O O O O O Hf Hf Hf Hf Hf Hf O Hf O Hf O O O O Hf O Hf O O O Hf O O Hf O O O O O O Hf Hf O O O O Hf Hf O O O O O O O O O O Hf O O O O O Hf Hf Hf Hf O Hf O Hf O O O O O Hf O O Lu Lu O O Ti O O O O Lu O O Lu Ti Lu Lu O O O", "tags": "100100001000001110111101111100100010100001000010111100110001100001110101211222212111111212221122221122111111212121212111212221212211222212121221111111111111111111111", "positions_angstrom": [[2.917, 4.966, 14.917], [1.394, 6.51, 7.518], [8.62, 4.161, 5.261], [0.441, 6.068, 10.917], [8.257, 10.079, 8.8], [5.277, 7.773, 5.732], [3.845, 8.242, 6.3], [9.301, 0.424, 6.699], [5.332, 8.502, 10.052], [4.896, 7.31, 9.011], [1.675, 0.043, 8.886], [8.517, 4.153, 8.388], [9.757, 8.275, 7.432], [2.667, 0.768, 7.849], [8.41, 9.611, 10.319], [7.098, 1.632, 11.035], [4.582, 0.036, 11.438], [6.628, 7.547, 6.586], [4.326, 6.16, 10.047], [4.347, 5.517, 14.328], [4.024, 2.207, 10.021], [7.144, 9.141, 13.805], [4.367, 3.67, 6.303], [4.946, 8.986, 11.542], [8.672, 1.981, 11.22], [1.985, 6.228, 11.382], [8.439, 7.325, 12.001], [9.907, 6.65, 12.027], [2.022, 5.938, 6.135], [6.277, 7.185, 8.153], [9.829, 9.905, 10.973], [3.202, 4.806, 6.169], [3.911, 0.792, 6.838], [8.727, 9.536, 7.35], [6.534, 2.352, 9.667], [3.847, 7.892, 7.904], [2.487, 3.718, 15.901], [3.892, 2.138, 5.88], [4.679, 3.568, 7.893], [0.535, 7.675, 8.238], [0.061, 2.708, 6.429], [7.188, 6.412, 12.352], [7.195, 4.681, 5.931], [7.486, 8.92, 6.518], [1.434, 8.998, 8.482], [0.747, 5.16, 5.418], [1.033, 2.995, 15.48], [3.81, 9.864, 6.058], [0.134, 6.975, 9.622], [7.207, 0.011, 11.061], [8.508, 8.521, 13.161], [3.245, 1.765, 12.612], [7.202, 4.192, 7.469], [10.064, 4.243, 6.08], [8.079, 8.054, 10.585], [3.548, 6.455, 11.508], [5.148, 2.332, 8.821], [7.341, 6.294, 5.87], [0.371, 0.977, 8.685], [3.453, 1.142, 11.115], [2.22, 0.324, 10.408], [2.702, 7.331, 5.546], [9.688, 4.899, 7.532], [8.979, 2.593, 8.505], [5.714, 4.137, 5.453], [4.253, 5.503, 12.653], [4.891, 5.701, 17.169], [8.132, 4.7, 9.857], [9.943, 1.676, 7.554], [3.714, 8.003, 11.936], [5.21, 1.019, 7.834], [5.916, 8.883, 12.834], [9.89, 0.974, 23.739], [5.23, 0.382, 15.391], [0.254, 2.289, 18.389], [1.141, 3.368, 21.723], [2.894, 4.785, 22.205], [1.141, 2.122, 23.311], [8.147, 7.367, 23.314], [8.165, 9.223, 19.518], [6.393, 4.786, 22.204], [7.858, 3.541, 19.686], [9.796, 4.32, 20.015], [4.632, 9.091, 19.332], [5.836, 7.473, 18.767], [4.629, 2.297, 19.673], [6.752, 2.376, 15.738], [8.152, 8.616, 21.732], [0.811, 6.304, 18.854], [1.143, 5.895, 21.924], [9.894, 10.031, 22.217], [1.144, 8.617, 21.731], [1.259, 4.172, 19.097], [8.042, 3.399, 17.661], [9.897, 8.663, 23.694], [2.892, 8.665, 23.687], [8.142, 2.12, 23.309], [2.891, 3.418, 23.68], [2.289, 0.156, 16.108], [5.848, 7.429, 16.611], [9.892, 3.416, 23.685], [4.642, 0.647, 21.921], [9.838, 10.153, 20.122], [10.323, 4.678, 17.178], [6.951, 8.777, 15.382], [8.646, 4.118, 12.791], [9.473, 6.446, 17.511], [7.34, 0.425, 16.058], [4.644, 5.899, 21.916], [4.445, 8.928, 17.182], [6.39, 3.416, 23.675], [3.023, 4.848, 20.042], [2.89, 10.033, 22.214], [6.332, 4.171, 16.671], [2.897, 6.222, 23.733], [2.593, 2.306, 19.643], [8.145, 0.643, 21.925], [3.38, 7.387, 19.415], [4.481, 0.637, 18.432], [2.826, 9.825, 20.144], [2.892, 0.977, 23.736], [6.319, 9.781, 20.158], [1.14, 0.645, 21.926], [4.64, 3.373, 21.721], [6.392, 10.034, 22.213], [6.436, 4.925, 20.06], [6.394, 6.223, 23.732], [3.511, 2.486, 15.481], [8.148, 3.368, 21.723], [8.145, 5.896, 21.921], [9.88, 2.815, 16.766], [4.688, 5.715, 19.164], [4.641, 2.123, 23.305], [4.645, 7.369, 23.311], [9.893, 6.221, 23.737], [9.894, 4.782, 22.209], [7.457, 5.97, 16.746], [1.144, 7.368, 23.316], [1.08, 9.32, 18.274], [6.395, 8.665, 23.685], [10.046, 7.739, 16.267], [4.643, 8.621, 21.729], [6.39, 0.976, 23.734], [1.489, 7.969, 19.633], [7.61, 0.218, 13.966], [6.275, 2.425, 12.204], [1.204, 0.705, 19.517], [5.228, 2.194, 14.101], [0.243, 2.104, 12.881], [6.631, 2.045, 19.949], [3.978, 0.157, 16.669], [8.845, 7.488, 19.07], [4.866, 6.917, 14.911], [0.289, 4.467, 10.786], [7.6, 9.966, 17.755], [9.576, 0.266, 12.807], [5.475, 4.353, 14.692], [5.158, 3.578, 18.264], [6.981, 4.561, 11.582], [9.828, 3.301, 11.841], [1.807, 1.39, 14.181], [0.318, 9.644, 16.187], [2.414, 4.107, 17.442], [9.336, 0.895, 16.146], [0.558, 10.186, 14.139]]}, "structure_after_r2SCAN": {"cell_angstrom": [10.5, 10.5, 29.0], "elements": "O O O Si O O Si O O Si Si Si O O Si Si O Si O Si O Si Si Si O O Si O Si O O O Si Si O O Si O O Si O O Si O O O O O O O O O O Si O Si Si O O Si O O O O O O O O Si O O O O O O O Hf Hf Hf Hf Hf Hf O Hf O Hf O O O O Hf O Hf O O O Hf O O Hf O O O O O O Hf Hf O O O O Hf Hf O O O O O O O O O O Hf O O O O O Hf Hf Hf Hf O Hf O Hf O O O O O Hf O O Lu Lu O O Ti O O O O Lu O O Lu Ti Lu Lu O O O", "tags": "100100001000001110111101111100100010100001000010111100110001100001110101211222212111111212221122221122111111212121212111212221212211222212121221111111111111111111111", "positions_angstrom": [[2.859, 5.138, 14.78], [1.394, 6.51, 7.518], [8.62, 4.161, 5.261], [0.424, 6.079, 10.899], [8.257, 10.079, 8.8], [5.277, 7.773, 5.732], [3.845, 8.242, 6.3], [9.301, 0.424, 6.699], [5.344, 8.505, 10.034], [4.896, 7.31, 9.011], [1.675, 0.043, 8.886], [8.517, 4.153, 8.388], [9.757, 8.275, 7.432], [2.667, 0.768, 7.849], [8.41, 9.59, 10.306], [7.098, 1.627, 11.001], [4.593, 0.063, 11.399], [6.628, 7.547, 6.586], [4.284, 6.17, 10.006], [4.31, 5.646, 14.218], [4.017, 2.229, 10.003], [7.136, 9.195, 13.721], [4.367, 3.67, 6.303], [4.928, 9.007, 11.506], [8.664, 1.979, 11.178], [1.954, 6.249, 11.383], [8.441, 7.328, 11.997], [9.9, 6.639, 12.025], [2.022, 5.938, 6.135], [6.277, 7.185, 8.153], [9.846, 9.881, 10.924], [3.202, 4.806, 6.169], [3.911, 0.792, 6.838], [8.727, 9.536, 7.35], [6.543, 2.335, 9.632], [3.847, 7.892, 7.904], [2.408, 3.89, 15.752], [3.892, 2.138, 5.88], [4.679, 3.568, 7.893], [0.535, 7.675, 8.238], [0.061, 2.708, 6.429], [7.196, 6.422, 12.378], [7.195, 4.681, 5.931], [7.486, 8.92, 6.518], [1.434, 8.998, 8.482], [0.747, 5.16, 5.418], [0.964, 3.173, 15.315], [3.81, 9.864, 6.058], [0.113, 6.993, 9.617], [7.218, 0.005, 11.047], [8.51, 8.555, 13.12], [3.251, 1.814, 12.56], [7.202, 4.192, 7.469], [10.064, 4.243, 6.08], [8.079, 8.034, 10.571], [3.51, 6.502, 11.448], [5.148, 2.332, 8.821], [7.341, 6.294, 5.87], [0.371, 0.977, 8.685], [3.453, 1.157, 11.082], [2.221, 0.327, 10.404], [2.702, 7.331, 5.546], [9.688, 4.899, 7.532], [8.979, 2.593, 8.505], [5.714, 4.137, 5.453], [4.256, 5.561, 12.558], [4.81, 5.838, 17.009], [8.138, 4.691, 9.864], [9.943, 1.676, 7.554], [3.664, 8.055, 11.865], [5.21, 1.019, 7.834], [5.904, 8.876, 12.778], [9.75, 1.207, 23.534], [5.164, 0.511, 15.237], [0.157, 2.464, 18.187], [1.001, 3.6, 21.518], [2.753, 5.017, 22.0], [1.0, 2.355, 23.106], [8.006, 7.599, 23.109], [8.048, 9.412, 19.347], [6.252, 5.018, 21.999], [7.716, 3.722, 19.496], [9.646, 4.536, 19.813], [4.512, 9.257, 19.173], [5.719, 7.63, 18.623], [4.508, 2.451, 19.507], [6.702, 2.507, 15.575], [8.012, 8.849, 21.527], [0.7, 6.476, 18.676], [1.002, 6.128, 21.719], [9.753, 10.264, 22.012], [1.004, 8.849, 21.526], [1.126, 4.344, 18.911], [7.962, 3.543, 17.488], [9.756, 8.896, 23.489], [2.752, 8.898, 23.482], [8.002, 2.352, 23.104], [2.75, 3.65, 23.474], [2.209, 0.326, 16.027], [5.775, 7.565, 16.478], [9.751, 3.648, 23.48], [4.501, 0.879, 21.716], [9.699, 10.387, 19.923], [10.237, 4.826, 17.024], [6.909, 8.894, 15.3], [8.639, 4.111, 12.765], [9.38, 6.595, 17.347], [7.291, 0.582, 15.883], [4.504, 6.132, 21.711], [4.35, 9.057, 17.018], [6.249, 3.649, 23.47], [2.881, 5.045, 19.861], [2.75, 10.266, 22.008], [6.26, 4.309, 16.524], [2.757, 6.455, 23.528], [2.478, 2.484, 19.475], [8.004, 0.876, 21.72], [3.251, 7.567, 19.233], [4.382, 0.783, 18.277], [2.706, 10.016, 19.947], [2.751, 1.209, 23.53], [6.192, 9.971, 19.967], [1.0, 0.877, 21.721], [4.499, 3.605, 21.516], [6.251, 10.266, 22.008], [6.3, 5.117, 19.86], [6.253, 6.455, 23.527], [3.432, 2.658, 15.347], [8.008, 3.6, 21.518], [8.004, 6.128, 21.716], [9.79, 2.979, 16.563], [4.547, 5.891, 18.985], [4.5, 2.355, 23.1], [4.505, 7.602, 23.106], [9.752, 6.454, 23.532], [9.753, 5.015, 22.004], [7.371, 6.114, 16.607], [1.004, 7.6, 23.11], [0.951, 9.47, 18.103], [6.254, 8.897, 23.48], [9.936, 7.858, 16.07], [4.503, 8.854, 21.524], [6.249, 1.209, 23.528], [1.365, 8.132, 19.46], [7.593, 0.275, 13.828], [6.266, 2.442, 12.146], [1.087, 0.877, 19.301], [5.131, 2.313, 13.992], [0.251, 2.16, 12.772], [6.497, 2.234, 19.834], [3.915, 0.276, 16.528], [8.763, 7.702, 18.869], [4.818, 7.058, 14.768], [0.289, 4.487, 10.71], [7.492, 10.186, 17.607], [9.574, 0.318, 12.718], [5.428, 4.477, 14.566], [5.074, 3.692, 18.081], [6.958, 4.58, 11.587], [9.807, 3.331, 11.756], [1.777, 1.502, 14.099], [0.247, 9.749, 16.03], [2.33, 4.299, 17.287], [9.3, 1.026, 15.952], [0.593, 10.25, 14.006]]}, "run_times": ["melt and quench of 2 cells with the learned potential PET-MAD, 64 runs (165 atoms): 2,186 to 5,502 s each on 4 vCPUs (AMD EPYC, Intel Xeon).", "r²SCAN relaxation, 128 runs (165 atoms): 105 to 862 s each on 16 vCPUs (AMD EPYC, Intel Xeon).", "HSE06 single point, 4 runs (165 atoms): 472 to 562 s each on 16 vCPUs (AMD EPYC)."]}